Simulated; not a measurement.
{"formula": "CaRh2PdC", "space_group": "P4/mmm", "property": "optical response and colour of a metal", "method": {"name": "r²SCAN", "program": "dft", "known_error": "In our tests on 21 metals, its reflectance near 633 nm missed the measured one by 4 percentage points in the median, but by 19 to 28 in copper, TiN and AuAl₂, and in an earlier test by 38 in VN."}, "notes": ["The spectrum is that of independent particles, without local fields or spin–orbit coupling. The free electrons' damping isn't calculated, but taken as 0.1 eV. The transitions between bands are smeared by 0.1 eV, and their lifetimes, which would smooth peaks and dips, are left out.", "A reflectance is a flat surface's at normal incidence, and the colour is that of its mirror reflection in daylight. They and ε are means over polarisations. The film is free-standing and has that mean ε, and the sunlight is AM1.5G. The sphere is far smaller than the wavelength, and a value for a range is a mean over photon energy.", "The lowest plasmon is taken as the first energy at which ε₁ rises through zero with an ε₂ under 2, or under 5 if that zero is sharp. The strongest peak of energy loss can lie far higher. Over 8 eV ε₁ often grazes zero, so the plasmon can be many eV wide, and another zero could have counted. Its energy hasn't been tested against measurement."], "structure": {"cell": {"a": 4.09, "c": 4.325}, "sites": [["Ca", "1a", 0, 0, 0], ["Rh", "2e", 0, 0.5, 0.5], ["Pd", "1c", 0.5, 0.5, 0], ["C", "1d", 0.5, 0.5, 0.5]], "relaxed_in": "r²SCAN", "starting_structure": "a calculated one from the Alexandria database"}, "values": {"unscreened_plasma_energy_of_free_electrons_eV": 3.35, "least_unscreened_plasma_energy_over_polarisations_eV": 3.04, "polarisation_of_plasmon_and_onset": "across c", "lowest_plasmon_eV": 11.53, "interband_onset_eV": null, "reflectance_percent": {"450 nm": 46, "550 nm": 54, "633 nm": 56, "650 nm": 57}, "permittivity_at_633_nm": {"ε1": -1.5, "ε2": 21}, "interband_ε2": {"0.5 eV": 17, "0.75 eV": 34, "1 eV": 29, "1.25 eV": 28, "1.5 eV": 25, "2 eV": 21, "3 eV": 14, "5 eV": 5.2}, "plasmonic_quality_−ε1/ε2_at_633_nm": 0.07, "colour_CIELAB": {"L*": 78, "a*": 0, "b*": 7, "C*": 7}, "sunlight_absorbed_by_an_opaque_piece_percent": 46, "daylight_through_a_10_nm_film_percent": 25, "width_of_hyperbolic_range_eV": 0.0, "absorption_of_a_small_sphere_in_water_um2_per_um3": {"400 to 700 nm": 17, "700 to 1350 nm": 4.4}, "mean_interband_ε2_from_800_to_2500_nm": 28}, "ground_state": {"method": "r²SCAN", "program": "dft", "energy_above_hull_meV_per_atom": 50, "magnetic_order": "none"}, "notes_on_the_results": {"notes": ["The free electrons' plasma energy is 3.35 eV (3.5 across c and 3.0 along c). The plasmon is given for light polarised across c, where the crystal conducts best. That polarisation's ε₁ first rises through zero at 0.48 eV, but with an ε₂ of 25 that is too damped to count as a plasmon. The lowest zero that is sharp, or has little loss, is the plasmon at 11.53 eV.", "Up to 8 eV, the mean ε₂ of the transitions between bands has local peaks of 33 at 0.8 eV and 6.6 at 5.9 eV. For light polarised across c, the ε₂ of the transitions between bands is already over 1 at 0.3 eV, the lowest energy that is looked at, so no onset is given. A clear window, in which it stays under 1 just above the plasmon, is looked for only where the plasmon lies under 5 eV.", "At 633 nm, depending on the polarisation, it reflects 57% across c and 54% along c, a contrast of 3 points.", "Between 0.5 and 5 eV, a small sphere of it in water absorbs with its most prominent peak at 4.15 eV, where its cross-section for each volume is 67 μm² per μm³ and ε is −1.9 + 5.4i for the polarisation that absorbs most. The sphere's plasmon needs ε₁ near −3.5 and a small ε₂.", "From 3.18 eV to 4.60 eV, ε₁ is negative for one polarisation and positive for another, and that is the widest of several such stretches. But to count as hyperbolic it has to be larger in size than ε₂ in both, and no such range is 0.05 eV wide. Within that stretch it comes nearest at 3.44 eV, where ε is −3.5 + 12i across c and 1.2 + 7.8i along c."]}, "run_times": {"this_property": ["r²SCAN single point with independent-particle optics (5 atoms, 810 k-points, 405-point k-mesh for the optics, 77 bands, k·p interpolation between the k-points): 36 s on 4 vCPUs (AMD EPYC)."]}}